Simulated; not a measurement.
{"formula": "AlCrGeO6", "space_group": "P4_2nm", "property": "phonon spectrum", "method": {"name": "harmonic phonons by finite displacements in r²SCAN+U", "program": "The DFT code for the forces and phonopy 4.13 for the interpolation, with our own scripts for the force constants and sums", "known_error": "In our tests on crystals that r²SCAN makes magnetic metals, the highest optical frequency at Γ, without any longitudinal shift, was typically 4% from the measured one and at worst 19% (12 crystals), but it gave a stable ferromagnet (hcp Co) a large imaginary mode in two programs."}, "notes": ["The force constants are from frozen waves at 6 distinct wavevectors, on a superlattice that is at least 8 Å across.", "The electrons are smeared by 0.15 eV, which weakens any anomaly that comes from the Fermi surface.", "On a superlattice under 10 Å across the displacements may be off by 5% or more, since it has few of the long waves on which they rest.", "The sums over the modes are given whether or not the crystal survives to each temperature, and leave out anharmonicity, thermal expansion, the electrons' part and the spins' part.", "The k-points can move a metal's low modes far: in our tests a denser mesh raised one by half in one metal, and made a large imaginary one real in another.", "The spectrum is that of this magnetic state, and weak moments that the real metal lacks could hide an instability.", "An instability that the Fermi surface causes between the calculated wavevectors could be missed, as could a weak one to a uniform strain.", "The Debye temperature is that of a Debye spectrum with the same mean frequency, and can lie far from the usual one, which rests on the sound waves.", "The dispersion's lines are in the reciprocal axes of the conventional cell, and run from Γ up to the wave that doubles the primitive cell. A point with * is interpolated, which is least sure for the lowest branches, and can make a real mode imaginary. On a superlattice under 10 Å across, a low mode with * can be off by half or more, as one was in our test of HfVGe.", "The remaining notes are on the crystal's structure and ground state.", "r²SCAN+U can choose the wrong magnetic order, or give one to a crystal that really has none."], "caution": "Some of these results are doubtful; see the notes after them.", "structure": {"cell": {"a": 4.382, "c": 8.584}, "sites": [["Al", "2a", 0, 0, 0], ["Cr", "2a", 0, 0, 0.3327], ["Ge", "2a", 0, 0, 0.6671], ["O", "4c", 0.1957, 0.1957, 0.1671], ["O", "4c", 0.195, 0.195, 0.4989], ["O", "4c", 0.1992, 0.1992, 0.8329]], "relaxed_in": "r²SCAN+U (U = 1 eV on Cr)", "starting_structure": "a calculated one from the Alexandria database"}, "values": {"has_imaginary_modes": false, "highest_frequency_cm-1": 805, "optical_frequencies_at_gamma_cm-1": [134, 134, 168, 217, 217, 225, 252, 252, 277, 296, 305, 305, 337, 350, 350, 361, 370, 370, 392, 396, 396, 421, 421, 431, 436, 453, 485, 498, 498, 500, 521, 521, 532, 532, 537, 580, 580, 594, 600, 613, 622, 622, 623, 643, 643, 644, 660, 712, 751, 765, 801], "frequencies_at_zone_boundary_cm-1": {"Z": [96, 96, 99, 99, 186, 186, 203, 203, 219, 219, 253, 253, 285, 285, 302, 302, 364, 364, 375, 375, 376, 376, 406, 406, 410, 410, 452, 452, 487, 487, 498, 498, 515, 515, 515, 515, 531, 531, 582, 582, 595, 595, 626, 626, 628, 628, 639, 639, 648, 648, 723, 723, 788, 788], "M": [101, 101, 152, 152, 178, 178, 217, 217, 248, 248, 281, 281, 342, 342, 345, 345, 351, 351, 365, 365, 366, 366, 383, 383, 406, 406, 440, 440, 462, 462, 477, 477, 503, 503, 506, 506, 530, 530, 582, 582, 586, 586, 600, 600, 626, 626, 663, 663, 735, 735, 754, 754, 780, 780], "A": [106, 106, 145, 145, 211, 211, 230, 237, 275, 275, 297, 299, 299, 308, 319, 319, 328, 328, 342, 348, 350, 352, 381, 385, 427, 427, 450, 458, 458, 462, 488, 488, 508, 511, 517, 517, 535, 540, 560, 560, 566, 594, 618, 618, 625, 625, 658, 658, 735, 736, 749, 753, 781, 782], "X": [154, 154, 197, 197, 208, 208, 217, 217, 239, 239, 268, 268, 303, 303, 309, 309, 332, 332, 356, 356, 385, 385, 396, 396, 409, 409, 448, 448, 472, 472, 478, 478, 496, 496, 535, 535, 546, 546, 566, 566, 589, 589, 599, 599, 634, 634, 679, 679, 724, 724, 743, 743, 780, 780], "R": [162, 162, 196, 196, 207, 207, 230, 230, 249, 249, 267, 267, 299, 299, 314, 314, 339, 339, 350, 350, 362, 362, 372, 372, 407, 407, 442, 442, 488, 488, 489, 489, 503, 503, 535, 535, 542, 542, 557, 557, 589, 589, 612, 612, 639, 639, 668, 668, 720, 720, 748, 748, 779, 779]}, "dispersion_cm-1": {"(ζ, 0, 0)": {"ζ = 0": [0, 0, 0, 134, 134, 168, 217, 217, 225, 252, 252, 277, 296, 305, 305, 337, 350, 350, 361, 370, 370, 392, 396, 396, 421, 421, 431, 436, 453, 485, 498, 498, 500, 521, 521, 532, 532, 537, 580, 580, 594, 600, 613, 622, 622, 623, 643, 643, 644, 660, 712, 751, 765, 801], "ζ = 1/4*": [95, 125, 138, 157, 164, 203, 209, 224, 228, 256, 265, 277, 292, 310, 313, 326, 330, 349, 351, 379, 387, 388, 397, 400, 403, 420, 423, 437, 458, 481, 483, 492, 503, 508, 516, 536, 539, 564, 567, 578, 583, 587, 592, 600, 621, 629, 653, 687, 690, 698, 715, 749, 767, 805], "ζ = 1/2": [154, 154, 197, 197, 208, 208, 217, 217, 239, 239, 268, 268, 303, 303, 309, 309, 332, 332, 356, 356, 385, 385, 396, 396, 409, 409, 448, 448, 472, 472, 478, 478, 496, 496, 535, 535, 546, 546, 566, 566, 589, 589, 599, 599, 634, 634, 679, 679, 724, 724, 743, 743, 780, 780]}, "(ζ, ζ, 0)": {"ζ = 0": [0, 0, 0, 134, 134, 168, 217, 217, 225, 252, 252, 277, 296, 305, 305, 337, 350, 350, 361, 370, 370, 392, 396, 396, 421, 421, 431, 436, 453, 485, 498, 498, 500, 521, 521, 532, 532, 537, 580, 580, 594, 600, 613, 622, 622, 623, 643, 643, 644, 660, 712, 751, 765, 801], "ζ = 1/4*": [95, 124, 147, 178, 203, 213, 214, 214, 244, 254, 265, 288, 289, 298, 304, 333, 341, 354, 355, 366, 369, 374, 402, 409, 415, 420, 428, 433, 459, 466, 477, 494, 502, 510, 514, 527, 535, 562, 568, 573, 590, 592, 598, 620, 620, 622, 654, 675, 683, 721, 736, 754, 773, 799], "ζ = 1/2": [101, 101, 152, 152, 178, 178, 217, 217, 248, 248, 281, 281, 342, 342, 345, 345, 351, 351, 365, 365, 366, 366, 383, 383, 406, 406, 440, 440, 462, 462, 477, 477, 503, 503, 506, 506, 530, 530, 582, 582, 586, 586, 600, 600, 626, 626, 663, 663, 735, 735, 754, 754, 780, 780]}, "(0, 0, ζ)": {"ζ = 0": [0, 0, 0, 134, 134, 168, 217, 217, 225, 252, 252, 277, 296, 305, 305, 337, 350, 350, 361, 370, 370, 392, 396, 396, 421, 421, 431, 436, 453, 485, 498, 498, 500, 521, 521, 532, 532, 537, 580, 580, 594, 600, 613, 622, 622, 623, 643, 643, 644, 660, 712, 751, 765, 801], "ζ = 1/4*": [53, 53, 97, 125, 125, 177, 218, 218, 234, 241, 252, 252, 295, 295, 296, 333, 342, 357, 357, 375, 375, 397, 397, 412, 417, 417, 425, 444, 470, 496, 496, 498, 498, 519, 519, 530, 530, 531, 581, 581, 594, 598, 618, 624, 624, 629, 637, 641, 641, 661, 713, 739, 775, 797], "ζ = 1/2": [96, 96, 99, 99, 186, 186, 203, 203, 219, 219, 253, 253, 285, 285, 302, 302, 364, 364, 375, 375, 376, 376, 406, 406, 410, 410, 452, 452, 487, 487, 498, 498, 515, 515, 515, 515, 531, 531, 582, 582, 595, 595, 626, 626, 628, 628, 639, 639, 648, 648, 723, 723, 788, 788]}}, "density_of_states": {"bin_width_cm-1": 50, "percent_of_modes": [0, 1, 4, 4, 8, 8, 8, 11, 7, 10, 9, 9, 7, 4, 5, 4, 0]}, "mean_frequency_cm-1": 444, "mean_frequency_by_element_cm-1": {"Al": 396, "Cr": 334, "Ge": 255, "O": 501}, "debye_temperature_of_the_mean_frequency_K": 851, "widest_gap_cm-1": 9, "branch_groups": [{"branches": 52, "range_cm-1": [0, 756], "kinetic_energy_percent": {"O": 66, "Al": 11, "Ge": 12, "Cr": 11}}, {"branches": 2, "range_cm-1": [765, 805], "kinetic_energy_percent": {"O": 95}}], "zero_point_energy_meV_per_atom": 82.5, "vibrational_free_energy_meV_per_atom": {"50 K": 83, "100 K": 82, "200 K": 78, "298 K": 67, "600 K": 3, "1000 K": -137}, "vibrational_entropy_J_per_K_mol_atoms": {"50 K": 0.3, "100 K": 1.8, "200 K": 7.2, "298 K": 13.1, "600 K": 27.2, "1000 K": 39.1}, "isochoric_heat_capacity_J_per_K_mol_atoms": {"50 K": 0.8, "100 K": 4.2, "200 K": 12.1, "298 K": 17.1, "600 K": 22.5, "1000 K": 24.0}, "isochoric_specific_heat_at_298_K_J_per_g_K": 0.621, "mean_on_site_force_constant_N_per_m": {"Al": 278, "Cr": 414, "Ge": 346, "O": 263}, "rms_displacement_along_one_axis_at_298_K_Å": {"Al": 0.058, "Cr": 0.054, "Ge": 0.055, "O": 0.062}, "rms_displacement_along_one_axis_at_0_K_Å": {"Al": 0.043, "Cr": 0.035, "Ge": 0.034, "O": 0.05}, "rms_displacement_by_axis_at_298_K_Å": {"Al": {"c": 0.052, "perpendicular to c": 0.06}, "Cr": {"c": 0.048, "perpendicular to c": 0.057}, "Ge": {"c": 0.049, "perpendicular to c": 0.057}, "O": {"c": 0.058, "perpendicular to c": 0.065}}}, "ground_state": {"method": "r²SCAN+U", "program": "dft", "energy_above_hull_meV_per_atom": 76, "magnetic_order": "ferromagnetic"}, "notes_on_the_results": {"notes": ["The zone's boundary is listed only where a wave doubles the cell. The softest mode there has 42% of its kinetic energy on Ge, 28% on Cr and 21% on O, and moves the atoms mostly perpendicular to c.", "It's calculated as a metal, without LO–TO splitting, so if the real crystal has a gap, the top of each band of modes may be too low.", "The forces are those of its calculated ferromagnetic order at 0 K.", "The remaining notes are on the crystal's structure and ground state.", "The crystal comes out as a metal with its U, which suits insulators: a U favours moments, and an order of charges or orbitals that would open a gap can be missed."]}, "run_times": {"this_property": ["r²SCAN+U single point, 74 runs (spin-polarised): from 38 s (18 atoms, 288 k-points) to 5.0 min (36 atoms, 144 k-points) on 16 vCPUs (Intel Xeon), summing to 2.9 h.", "phonopy, phonon spectrum and thermal properties from given force constants (18 atoms): 2 s on 4 vCPUs (AMD EPYC).", "phonopy, phonon density of states from given force constants (18 atoms): 2 s on 4 vCPUs (AMD EPYC).", "phonopy, phonon dispersion from given force constants (18 atoms): 2 s on 4 vCPUs (AMD EPYC).", "Together these used 46 vCPU-hours."]}}